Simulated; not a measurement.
{"formula": "Sr2BiInO6", "space_group": "P2_1/c", "property": "Seebeck coefficient against doping and temperature", "of": {"carriers": "holes"}, "method": {"name": "Boltzmann equation at a constant relaxation time, on r²SCAN's bands with spin–orbit coupling", "program": "The DFT code and BoltzTraP2 26.3.1", "known_error": "In our only tests with gaps over 1 eV in r²SCAN, on three oxides and TiCoSb, whose gaps reach 2.2 eV, it fell short of all 14 measured coefficients, typically by a third. Our checks add no k-points between the lines that a note describes, so a value can occasionally be off by several times what they show, above all where many bands cross near an edge, as in a supercell."}, "notes": ["Each mass is that of one parabolic band with as many holes and the same conductivity or Seebeck coefficient.", "The values without an axis are for grains of all orientations side by side. In so low a symmetry the axes are the conductivity's principal ones, which are found anew at each doping and temperature.", "While one sign of carrier conducts, the coefficient depends on how the relaxation time changes with energy, and not on its length. The second set of values has scattering in proportion to the density of states, which in doped crystals missed measurements by more, nearly always falling short, and sometimes had the wrong sign.", "Doping only moves the Fermi level in the static crystal's bands, which is crude at 10²¹ per cm³. Phonon drag and polarons are left out, and whether the crystal can be so doped or so heated isn't calculated.", "The remaining notes are on the crystal's structure and ground state.", "The gap of an oxide of Zn, Cd, In or tetravalent Sn in r²SCAN is often half the real one."], "caution": "Some of these results are doubtful; see the notes after them.", "structure": {"cell": {"a": 5.822, "b": 5.909, "c": 10.103, "beta": 125.15}, "sites": [["Sr", "4e", 0.2604, 0.0422, 0.7506], ["Bi", "2a", 0, 0, 0], ["In", "2d", 0.5, 0, 0.5], ["O", "4e", 0.1608, 0.0275, 0.2467], ["O", "4e", 0.249, 0.7119, 0.0464], ["O", "4e", 0.334, 0.2047, 0.0443]], "relaxed_in": "r²SCAN", "starting_structure": "a calculated one from the Alexandria database"}, "values": {"net_doping_per_cm3": [1e+18, 1e+19, 1e+20, 1e+21], "seebeck_coefficient_microvolt_per_K": {"300 K": [697, 499, 305, 142], "600 K": [802, 604, 407, 217], "900 K": [845, 653, 455, 259]}, "seebeck_coefficient_with_scattering_by_density_of_states_microvolt_per_K": {"300 K": [621, 423, 230, 65], "600 K": [721, 523, 326, 138], "900 K": [567, 581, 385, 191]}, "seebeck_coefficient_by_axis_microvolt_per_K": {"best conducting": {"300 K": [692, 494, 300, 146], "600 K": [802, 603, 406, 214], "900 K": [840, 649, 451, 255]}, "second": {"300 K": [705, 507, 314, 136], "600 K": [794, 596, 399, 208], "900 K": [836, 644, 446, 250]}, "third": {"300 K": [693, 495, 302, 144], "600 K": [813, 614, 418, 230], "900 K": [859, 668, 470, 275]}}, "conductivity_over_relaxation_time_1e18_per_ohm_m_s": {"300 K": [0.01, 0.1, 1.0, 9.2], "600 K": [0.0073, 0.073, 0.73, 6.7], "900 K": [0.0052, 0.051, 0.51, 4.8]}, "conductivity_over_relaxation_time_by_axis_1e18_per_ohm_m_s": {"best conducting": {"300 K": [0.011, 0.11, 1.1, 10], "600 K": [0.008, 0.08, 0.79, 7.3], "900 K": [0.0055, 0.055, 0.55, 5.1]}, "second": {"300 K": [0.011, 0.11, 1.1, 9.8], "600 K": [0.0077, 0.077, 0.76, 6.9], "900 K": [0.0052, 0.051, 0.51, 4.8]}, "third": {"300 K": [0.0086, 0.086, 0.85, 7.6], "600 K": [0.0064, 0.064, 0.64, 5.9], "900 K": [0.0048, 0.048, 0.48, 4.5]}}, "undoped_seebeck_coefficient_microvolt_per_K": {"900 K": -704}, "undoped_seebeck_coefficient_with_scattering_by_density_of_states_microvolt_per_K": {"900 K": -845}, "undoped_seebeck_coefficient_by_axis_microvolt_per_K": {"best conducting": {"900 K": -720}, "second": {"900 K": null}, "third": {"900 K": -677}}, "undoped_conductivity_over_relaxation_time_1e18_per_ohm_m_s": {"900 K": 0.001}, "undoped_conductivity_over_relaxation_time_by_axis_1e18_per_ohm_m_s": {"best conducting": {"900 K": 0.0012}, "second": {"900 K": null}, "third": {"900 K": 0.00087}}, "undoped_carriers_of_each_sign_per_cm3": {"900 K": 1.8e+16}, "fermi_level_below_the_valence_band_top_eV": {"300 K": [-0.14, -0.08, -0.02, 0.06], "600 K": [-0.35, -0.24, -0.12, 0.01], "900 K": [-0.6, -0.42, -0.24, -0.06]}, "conductivity_mass_in_electron_masses": {"300 K": [2.8, 2.8, 2.8, 3.1], "600 K": [3.8, 3.8, 3.9, 4.2], "900 K": [5.5, 5.5, 5.5, 5.9]}, "seebeck_mass_in_electron_masses": {"300 K": [4.8, 4.8, 4.9, 5.6], "600 K": [5.5, 5.5, 5.5, 5.5], "900 K": [5.3, 5.3, 5.3, 5.3]}, "highest_power_factor_over_relaxation_time_1e10_W_per_m_K2_s": {"300 K": 19, "600 K": 32, "900 K": 32}, "doping_at_that_power_factor_per_cm3": {"300 K": 1e+21, "600 K": 1e+21, "900 K": 1e+21}, "seebeck_coefficient_at_that_power_factor_microvolt_per_K": {"300 K": 142, "600 K": 217, "900 K": 259}, "gap_of_these_bands_eV": 1.53}, "ground_state": {"method": "r²SCAN", "program": "dft", "energy_above_hull_meV_per_atom": 0, "magnetic_order": "none"}, "notes_on_the_results": {"notes": ["The bands have a gap of 1.53 eV, against a gap of 1.51 eV without spin–orbit coupling.", "Within 0.3 eV of their top, the valence bands have maxima at the zone-boundary point k = (0.5, 0.5, −0.5) (one valley, shared by 2 bands), at Γ (one valley, 0.06 eV lower), at the zone-boundary point k = (0, 0, 0.5) (one valley, 0.12 eV lower), at the zone-boundary point k = (0.5, 0.5, −0.5) (one valley, shared by 2 bands, 0.12 eV lower) and further off at other points. Here k is in the reciprocal axes of the conventional cell. Valleys with a barrier of under 15 meV between them count as one. Where two bands cross, the interpolation can make the crossing look like a valley.", "The sums count the calculated bands' states within 1.2 eV of the band edges, with BoltzTraP2's limit on the Fermi function's argument (fd._FD_XMAX) set to 60. For the second set, our script finds the mean squared velocity at each energy in bins of 0.005 meV, on up to eight randomly shifted k-meshes.", "BoltzTraP2 interpolated the bands from 588 k-points that symmetry leaves distinct, and misses further points near the edges by about 1 meV. The crystal's lattice planes lie up to 8.3 Å apart, so each k-point near a band edge was put on a line of 12 across the zone, at right angles to those planes. As a check, the sums were repeated with lines of half as many, and with a Fourier series that is smoother from one line to the next, each time with other random shifts. That changes the given tables of Seebeck coefficients and conductivities by 5% or less, with a coefficient's size taken as at least 86 μV/K and at most 500. Any that it changes by over 5%, or doesn't give, is null, as is an axis's coefficient wherever its conductivity is. So is any mass or power factor that rests on one, or itself changes by over 10%, or whose best doping isn't settled.", "At 900 K and light doping, the undoped crystal's own electrons and holes shrink the second set's values. Those values then hang on the gap.", "The undoped values hang on the gap, and the coefficient above all on the assumption that electrons and holes have the same relaxation time. At 900 K they hold only for a perfect crystal, since a real one's defects can outnumber so few carriers. At 300 and 600 K so few carriers cross the gap that they aren't given.", "The highest power factor is sought among the dopings of 10¹⁷ to 10²¹ per cm³ that give the coefficient the carriers' own sign, and leave the Fermi level within 0.5 eV of the gap. At 300, 600 and 900 K it is still rising at one of those limits.", "The remaining notes are on the crystal's structure and ground state.", "Learned potentials relaxed some other structures of this formula and put them higher, and DFT didn't calculate them, so one may still be lower."]}, "run_times": {"this_property": ["r²SCAN+SOC single point with band energies, 3 runs (20 atoms, 36 k-points): from 25 s (bands at 48 k-points) to 72 s (bands at 146 k-points) on 16 vCPUs (AMD EPYC), summing to 2.2 min.", "r²SCAN+SOC single point with band energies, 2 runs (20 atoms, 36 k-points, bands at 195 k-points): 78 s to 3.3 min each on 16 vCPUs (Intel Xeon).", "BoltzTraP2, band interpolation and Boltzmann transport, 3 runs (20 atoms, 20 bands): from 20 s to 24 s (both of those: 588 irreducible k-points) on 4 vCPUs (Intel Xeon), summing to 64 s.", "BoltzTraP2, band interpolation and search for valleys (20 atoms, 20 bands, 204 irreducible k-points): 4 s on 4 vCPUs (AMD EPYC).", "Together these used 1.9 vCPU-hours."]}}